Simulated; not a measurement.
{"formula": "Ta4AuC3", "space_group": "P6_3/mmc", "property": "relaxed structure and formation energy", "method": {"name": "r²SCAN", "program": "dft", "known_error": "On alloys and other crystals with few anions or none in our tests, it missed measured formation enthalpies by 0.05 eV per atom and volumes by 1.5% on average. Its competing phases and elements may have used any of our builds. Put on one zero, their energies agreed within 0.13 meV per atom in nine of ten, but about one magnetic run in fifty ended in another state."}, "notes": ["A learned potential took the relaxation's first steps, and DFT finished it. No distortion of lower symmetry was looked for, except any that an order of spins or orbitals brings, so the crystal may be unstable against one.", "The values with spin–orbit coupling rest on a further run, with no atom moved. All the others leave it out.", "The hull is built from a list of measured and predicted phases of these elements, in the same method. Most of those were relaxed by a learned potential and then loosely by DFT, which in a few left the potential's cell as it was.", "In our tests the cohesive energies of 22 transition metals missed by 0.4 eV per atom on average, and a compound carries its elements' errors in proportion.", "The states at the Fermi level are averaged over about 0.1 eV.", "A label such as Ta1 counts that element's sites, in the structure's order.", "The formation energy is relative to bcc Ta, fcc Au and graphite.", "Our list of phases has no other structure of this formula, so none was compared."], "structure": {"cell": {"a": 3.135, "c": 24.3}, "sites": [["Ta", "4e", 0, 0, 0.1562], ["Ta", "4f", "1/3", "2/3", 0.0548], ["Au", "2c", "1/3", "2/3", 0.25], ["C", "2a", 0, 0, 0], ["C", "4f", "1/3", "2/3", 0.6077]], "relaxed_in": "r²SCAN", "before_relaxation": {"source": "a calculated one from the Open Quantum Materials Database", "space_group": "P6_3/mmc", "cell": {"a": 3.146, "c": 24.461}, "sites": [["Ta", "4e", 0, 0, 0.1559], ["Ta", "4f", "1/3", "2/3", 0.0546], ["Au", "2c", "1/3", "2/3", 0.25], ["C", "2a", 0, 0, 0], ["C", "4f", "1/3", "2/3", 0.6075]]}}, "values": {"formation_energy_eV_per_atom": -0.599, "energy_above_hull_meV_per_atom": 27, "cohesive_energy_eV_per_atom": 7.86, "band_gap_eV": 0.0, "states_at_fermi_level_per_eV_per_atom": 0.41, "unenhanced_sommerfeld_coefficient_mJ_per_K2_per_mol_of_atoms": 0.98, "density_g_per_cm3": 15.36, "volume_Å3_per_atom": 12.93, "magnetic_order": "none", "formation_energy_with_spin_orbit_eV_per_atom": -0.601, "band_gap_with_spin_orbit_eV": 0.0, "states_at_fermi_level_with_spin_orbit_per_eV_per_atom": 0.43, "dimensions_of_bonding": 3, "is_polar": false, "nearest_neighbours_Å": {"Ta–C": 2.16, "Ta–Au": 2.91}, "neighbours": {"Ta1": "3 C at 2.16 Å, 3 Au at 2.91 Å and 9 Ta (3 at 3.06 and 6 at 3.14 Å)", "Ta2": "6 C (3 at 2.22 and 3 at 2.25 Å) and 12 Ta (3 at 3.06, 6 at 3.14 and 3 at 3.22 Å) [TaC₆ octahedron]", "Au": "6 Ta at 2.91 Å and 6 Au at 3.14 Å [anticuboctahedron]", "C1": "6 Ta at 2.25 Å", "C2": "6 Ta (3 at 2.16 and 3 at 2.22 Å)"}, "lowest_mixture_of_other_formulas": [{"formula": "Ta4C3", "space_group": "R-3m", "share_of_atoms": 0.875, "formation_energy_eV_per_atom": -0.715, "structure_is_from": "our own calculations"}, {"formula": "Au", "share_of_atoms": 0.125}], "energy_above_that_mixture_meV_per_atom": 27}, "notes_on_the_results": {"notes": ["Through its 3 C, Ta1 shares edges with 3 Ta, and corners with 9 Ta (Ta–C–Ta 93 to 178°). Through its 6 C, Ta2 shares edges with 12 Ta, and corners with 6 Ta (Ta–C–Ta 178 to 180°). That count leaves out Au.", "No lower state came from starting with parallel or opposed spins."]}, "run_times": {"relaxation_and_ground_state": ["The learned potential PET-MAD, first guess at the structure, which DFT may not use (16 atoms): 16 s on 4 vCPUs (AMD EPYC).", "r²SCAN single point, 9 runs (16 atoms): from 9 s (49 k-points, spin-polarised) to 30 s (242 k-points, spin-polarised, light settings) on 4 vCPUs (AMD EPYC), summing to 2.5 min.", "r²SCAN single point, 3 runs (spin-polarised, light settings): from 7 s (16 atoms, 242 k-points) to 39 s (32 atoms, 144 k-points) on 16 vCPUs (AMD EPYC), summing to 82 s.", "r²SCAN relaxation, 2 runs (16 atoms, 4 steps): 9 s (288 k-points) and 12 s (512 k-points) on 16 vCPUs (AMD EPYC).", "r²SCAN single point with band energies (16 atoms, 294 k-points, bands at 116 k-points): 12 s on 16 vCPUs (AMD EPYC).", "r²SCAN single point with density of states (16 atoms, 162 k-points, 1,296-point k-mesh for the density of states): 13 s on 16 vCPUs (AMD EPYC).", "r²SCAN+SOC single point with density of states (16 atoms, 162 k-points, 1,296-point k-mesh for the density of states): 32 s on 16 vCPUs (AMD EPYC).", "Together these used 54 vCPU-minutes."]}}